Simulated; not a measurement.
{"property": "formation energy and charge levels of a defect in a 2D semiconductor or insulator", "host": "monolayer InSe (GaSe type)", "formula": "InSe", "defect": "an interstitial of Cu inside the layer", "symbol": "Cu_i", "series": ["Interstitials in monolayer InSe, with what is put in changing", "Monolayers with Cu as an interstitial, with the host changing"], "method": "Plane-wave PAW DFT in our DFT code, on a free-standing monolayer that repeats only in its plane, with no symmetry and no vibrations. r²SCAN+rVV10 made 89 rough relaxations in a cell of 36 sites at one k-point, from different sites, remade bonds, random moves and net spins, and from the lowest neutral shapes among 120 relaxations in the learned potential PET-MAD and in another. r²SCAN+rVV10 relaxed the lowest few at each charge in the main cell of 144 sites at Γ, and HSE06, which has no dispersion here, relaxed the lowest few of those, and each charge's shape at the next. r²SCAN+rVV10 also tried HSE06's lowest. rev-vdW-DF2 relaxed only r²SCAN+rVV10's lowest, or failing that HSE06's. Each of these three functionals has its own lattice, which is held. Forces were brought under 0.025 eV/Å. The charges from −2 to +2 were tried. The screened hybrid is a single point on HSE06's structure. It is r²SCAN with a share of exact exchange that follows the sheet's calculated screening, from 14% at short range to 100% at long range. Spin–orbit coupling is only in the values that name it, which are single points with any moment along the normal. Each listed charge's lowest state in the main cell was tested by our DFT code's search for lower electronic states. A charged cell is corrected to a lone defect by our own form of the dielectric-slab correction (after Komsa and others, Phys. Rev. X 4, 031044), with r²SCAN+rVV10's static polarisabilities and the far atoms' potentials.", "lab_check_and_known_error": "This kind missed its lab check for levels, sites and ionisation energies, and passed it for the type of doping. The levels were measured by tunnelling in Mo and W dichalcogenides on substrates, while these sheets are free, and are themselves uncertain by 0.1 to 0.35 eV. With spin–orbit shifts added, HSE06's one-electron levels missed 21 measured depths by 0.30 eV on average (14% of the gap, against a mark of 10%), mostly by being shallower, and ordered 87% of clearly different pairs rightly. Its charge transition levels missed 12 by 0.29 eV (15%), the screened hybrid's by 0.27 (14%), and both ordered only 55% rightly. HSE06 had the measured type of doping in 24 of 26 cases, and the site, shape or spin in 10 of 14, some of them measured on thicker crystals, and two hosts' ionisation energies missed by 3% on average. Before doubtful measurements were set aside those were 25 of 29, 10 of 15 and, for three hosts, 6%. No formation energy was checked against a measurement. In r²SCAN+rVV10, and mostly in Mo and W dichalcogenides, a cell about twice as large moved formation energies and levels by 0.02 eV on average (under 1% of the mean energy or gap), though a shallow carrier's can move by 0.2. In that functional VASP repeated 49 formation energies to 0.02 eV on average (0.7% of their mean size), and 99 levels to under 0.01 eV (0.3% of the gap). In 59 cases from across this kind, a search with three times the starts found an HSE06 state that was over 0.1 eV lower (4% of a typical gap) at 10 of 195 charges, by up to 0.85 eV, though at none in a Mo or W dichalcogenide.", "definitions": "A defect counts as named while its guests stay near their sites and no other atom leaves its own by most of a bond. Other defects of the same atoms, such as swaps, weren't searched in full. Charge transition levels are thermodynamic, between the lowest shapes and spins found at each charge, and include the weakly screened energy of charging a sheet in vacuum. Of the band gaps, only the screened hybrid's and G₀W₀'s have that energy too, so a level just beyond another method's edge (a negative depth) can be inside a free sheet's gap. The screened hybrid's depths can be a few tenths of an eV too large, as its gap is mostly wider than G₀W₀'s and lacks spin–orbit coupling. A substrate or a dielectric would narrow the gap, and make donors and acceptors shallower. A carrier spreads over the cell if its mean weight on the outer half of the atoms is over 60% of that on all. A charge that is only such a carrier isn't counted, and a method that doesn't hold a charge has no value for its levels. A defect that is positive at mid-gap acts as a donor, and one that is negative as an acceptor, while a neutral one may still be a deep trap. There two charges are given where a level lies within 0.1 eV, and a neutral defect's spread carrier counts as given up. The screening length is 2π times the in-plane polarisability. One-electron levels are Kohn–Sham eigenvalues above that method's valence band, aligned by the far atoms with no charge correction. They're among the ten bands on either side of the last filled one, less those that spread over the cell. Without spin or spin–orbit coupling each holds two electrons. HSE06's solid reservoirs have r²SCAN+rVV10's cells, which are scaled to its own minimum unless they hold layers, chains or molecules. In a limit that is rich in one of the host's elements, the monolayer sets the other's, and no further compound is considered. A method in which the monolayer is unstable against its elements has no such limits. Heights count from the bent sheet, and nearest atoms are in Å from the defect's middle, with z along the normal. Moments are Hirshfeld's. A small v is a vacancy.", "notes": ["In HSE06 and r²SCAN+rVV10 neutral Cu_i is metastable, since the same atoms are lower as another defect, which is described at the end. No barrier between them was calculated, and no other neutral value is of that form.", "Cu_i(0) is counted, in r²SCAN+rVV10 and the runs that start from it, with another shape. There: One Cu lies 0.24 Å from the sheet's middle plane, in line with a site of Se along the normal, with 1 Se at 2.47 Å and 6 In at 2.60, 2.68 (×2), 2.73 and 2.79 (×2) Å.", "Cu_i(0) ended with another shape in rev-vdW-DF2 than it started with.", "At the charge +2, r²SCAN+rVV10 didn't hold a further hole at the defect.", "At the charge -2, r²SCAN+rVV10 didn't hold a further electron at the defect.", "In HSE06 the charge -1 is stable over less than 0.15 eV, which is within the method's error."], "host_values": {"lattice_constants_Å": {"HSE06": [4.039], "r²SCAN+rVV10": [4.007], "rev-vdW-DF2": [4.049]}, "bonds_in_HSE06_Å": {"In–Se": [2.65], "In–In": [2.8]}, "band_gap_eV": {"HSE06": 2.27, "screened hybrid": 3.18, "r²SCAN+rVV10": 2.07, "rev-vdW-DF2": 1.46, "r²SCAN+rVV10 with spin–orbit coupling": 2.05, "G₀W₀ from r²SCAN, on HSE06's structure": 3.02}, "valence_band_from_the_vacuum_eV": {"HSE06": -6.43, "screened hybrid": -6.95, "r²SCAN+rVV10": -6.27, "rev-vdW-DF2": -6.16, "r²SCAN+rVV10 with spin–orbit coupling": -6.24}, "static_screening_length_in_r²SCAN+rVV10_Å": 40.1, "carriers_trapped_by_the_perfect_sheet": {"about": "In the same cells and methods, the sheet with no defect was searched for a pair of holes or of electrons that traps itself, from joined atoms and broken bonds, and in HSE06 for a single carrier, from a few distortions. A positive depth means that they are lower trapped than in the band, and a negative one that the state is metastable. No barrier to trapping was calculated, and none of this was checked against a measurement.", "states": [{"carriers": "a hole", "structure_in_HSE06": "No bond is made or broken. The largest moment is 0.09 μB, on Se.", "transition": "(+1/0)", "above_the_valence_band_eV": {"HSE06": -0.24, "screened hybrid": 0.2}}, {"carriers": "two holes", "structure_in_HSE06": "One In lies 1.09 Å outwards from a site of In, with 3 Se at 2.52 Å. One In lies 1.09 Å outwards from a site of In, with 3 Se at 2.52 Å. Those two sites are 2.80 Å apart, one above the other.", "transition": "(+2/0)", "above_the_valence_band_eV": {"HSE06": -0.41, "screened hybrid": -0.05, "r²SCAN+rVV10": -0.74}}]}, "formation_energy_eV_per_formula_unit": {"HSE06": -1.29, "r²SCAN+rVV10": -1.2, "rev-vdW-DF2": -0.89}}, "formation_energy_when_neutral_eV": {"caution": "Some of these results are doubtful; see the notes after them.", "from fcc Cu": {"HSE06": 1.69, "r²SCAN+rVV10": 1.98, "rev-vdW-DF2": 1.46}, "notes_on_the_results": {"caution": ["A carrier spreads over the cell, so this value depends on the cell's size. In r²SCAN+rVV10 it moves by +0.01 eV from Γ to the zone's boundary. At the charge 0, r²SCAN+rVV10 has another shape or spin than HSE06, and rev-vdW-DF2 starts from that. At the charge 0 the same atoms were 0.3 eV lower as another defect, in HSE06, which isn't counted."]}}, "energy_released_as_the_free_neutral_atom_joins_the_sheet_eV": {"HSE06": 1.39, "r²SCAN+rVV10": 2.15, "rev-vdW-DF2": 2.13}, "charge_with_the_Fermi_level_at_mid_gap": {"HSE06": "+1", "screened hybrid": "+1", "r²SCAN+rVV10": "+1", "rev-vdW-DF2": "+1"}, "charges_stable_within_the_gap": {"HSE06": [1, 0, -1], "screened hybrid": [1, 0, -1]}, "charge_transition_levels": [{"transition": "(+1/0)", "caution": "Some of these results are doubtful; see the notes after them.", "from_the_vacuum_eV": {"HSE06": -4.57, "screened hybrid": -4.53, "r²SCAN+rVV10": -4.59, "rev-vdW-DF2": -5.06, "r²SCAN+rVV10 with spin–orbit coupling": -4.58}, "above_the_valence_band_eV": {"HSE06": 1.87, "screened hybrid": 2.41, "r²SCAN+rVV10": 1.68, "rev-vdW-DF2": 1.09, "r²SCAN+rVV10 with spin–orbit coupling": 1.66}, "below_the_conduction_band_eV": {"HSE06": 0.4, "screened hybrid": 0.77, "r²SCAN+rVV10": 0.39, "rev-vdW-DF2": 0.37, "r²SCAN+rVV10 with spin–orbit coupling": 0.39}, "notes_on_the_results": {"caution": ["A carrier spreads over the cell, so this is a shallow, band-like level whose depth is mostly set by the cell's size, above all in the screened hybrid. In r²SCAN+rVV10 it moves by +0.01 eV from Γ to the zone's boundary. At the charge 0, r²SCAN+rVV10 has another shape or spin than HSE06, and rev-vdW-DF2 starts from that. At the charge 0 the same atoms were 0.3 eV lower as another defect, in HSE06, which isn't counted."]}}, {"transition": "(0/-1)", "caution": "Some of these results are doubtful; see the notes after them.", "from_the_vacuum_eV": {"HSE06": -4.25, "screened hybrid": -4.38, "r²SCAN+rVV10": -4.37, "rev-vdW-DF2": -4.26, "r²SCAN+rVV10 with spin–orbit coupling": -4.36}, "above_the_valence_band_eV": {"HSE06": 2.19, "screened hybrid": 2.56, "r²SCAN+rVV10": 1.9, "rev-vdW-DF2": 1.9, "r²SCAN+rVV10 with spin–orbit coupling": 1.88}, "below_the_conduction_band_eV": {"HSE06": 0.08, "screened hybrid": 0.62, "r²SCAN+rVV10": 0.17, "rev-vdW-DF2": -0.44, "r²SCAN+rVV10 with spin–orbit coupling": 0.17}, "notes_on_the_results": {"caution": ["A carrier spreads over the cell at one of the two charges, so this value depends on the cell's size. In r²SCAN+rVV10 it moves by -0.00 eV from Γ to the zone's boundary. At the charge 0, r²SCAN+rVV10 has another shape or spin than HSE06, and rev-vdW-DF2 starts from that. At the charge 0 the same atoms were 0.3 eV lower as another defect, in HSE06, which isn't counted."]}}], "agreement_of_the_methods": "HSE06, r²SCAN+rVV10 and rev-vdW-DF2 agree on the sign of the formation energy from the elements, and span 0.52 eV, or 26% of the largest. HSE06, screened hybrid, r²SCAN+rVV10 and rev-vdW-DF2 agree on its charge at mid-gap. From the vacuum, the 4 functionals' (+1/0) levels span 0.53 eV, or 23% of HSE06's gap. From the vacuum, the 4 functionals' (0/-1) levels span 0.13 eV, or 6% of HSE06's gap.", "states": [{"charge": 1, "method": "HSE06", "net_spin_μB": 0, "structure": "One Cu lies in the sheet's middle plane, in line with a site of Se along the normal, with 2 Se at 2.38 Å and 6 In at 2.92 Å.", "Bader_charges_e": ["Cu +0.15"], "one_electron_levels_in_the_gap_eV": {"HSE06": ["0.02: filled, 59% on Se, 34% on In, 6% on Cu"], "r²SCAN+rVV10 with spin–orbit coupling": ["0.03 (×2): filled"]}, "charge_correction_eV": 0.69, "nearest_atoms": ["Cu 0.00 0.00 0.02", "Se -0.01 0.00 2.40", "Se -0.01 0.00 -2.36", "In 2.21 1.28 1.42", "In -0.01 -2.56 1.43", "In 2.21 1.28 -1.39", "In -2.22 1.28 1.42", "In -0.01 -2.56 -1.39", "In -2.22 1.28 -1.39"]}, {"charge": 0, "method": "HSE06", "net_spin_μB": 1, "structure": "One Cu lies in the sheet's middle plane, in line with a site of Se along the normal, with 2 Se at 2.38 Å and 6 In at 2.93 Å.", "Bader_charges_e": ["Cu +0.16"], "electrons_spread_over_the_cell": 1, "one_electron_levels_in_the_gap_eV": {"HSE06": ["0.02: up, filled, 57% on Se, 35% on In, 8% on Cu", "0.04: down, filled, 57% on Se, 35% on In, 8% on Cu"], "r²SCAN+rVV10 with spin–orbit coupling": ["1.44: filled", "1.86: empty"]}, "nearest_atoms": ["Cu 0.00 0.00 0.00", "Se -0.01 0.00 2.38", "Se -0.01 0.00 -2.38", "In 2.22 1.28 1.41", "In 2.22 1.28 -1.41", "In -0.01 -2.56 1.41", "In -0.01 -2.56 -1.41", "In -2.23 1.28 1.41", "In -2.23 1.28 -1.41"], "next_states_found": [{"higher_by_eV": {"HSE06": 0.16}, "net_spin_μB": 1, "structure": "One Cu lies 0.23 Å from the sheet's middle plane, in line with a site of Se along the normal, with 1 Se at 2.48 Å and 6 In at 2.60, 2.71 (×2), 2.76 and 2.85 (×2) Å."}]}, {"charge": -1, "method": "HSE06", "net_spin_μB": 0, "structure": "One In lies 0.50 Å inwards and 1.33 Å sideways from a site of In, with 1 Cu at 2.70 Å, 2 Se at 2.80 Å and 3 In at 3.03 and 3.19 (×2) Å. From it, that site's other neighbours are 1 Se at 4.13 Å. One Cu lies 0.72 Å inwards and 1.36 Å sideways from a site of In, with 1 Se at 2.31 Å and 4 In at 2.53, 2.70 and 3.00 (×2) Å.", "Bader_charges_e": ["In +0.41", "Cu -0.04"], "one_electron_levels_in_the_gap_eV": {"HSE06": ["0.03 (×2): filled, 66% on Se, 33% on In", "0.07: filled, 66% on Se, 34% on In", "1.21: filled, 51% on In, 42% on Se, 7% on Cu"], "r²SCAN+rVV10 with spin–orbit coupling": ["0.04 (×4): filled", "0.07 (×2): filled", "1.14 (×2): filled"]}, "charge_correction_eV": 0.68, "nearest_atoms": ["In 1.16 0.67 0.94", "Cu -1.17 -0.67 0.65", "Se -2.08 -1.20 2.70", "In -0.22 -0.13 -1.64", "Se 0.05 2.45 2.80", "Se 2.14 -1.18 2.80", "In -4.01 -0.04 1.34", "In -2.04 -3.45 1.34", "In 4.20 -0.06 1.58", "In 2.04 3.67 1.58", "In 3.97 0.00 -1.22", "In 1.99 3.44 -1.22", "In -4.01 -0.07 -1.50", "In -2.06 -3.44 -1.50", "Se 4.09 2.36 2.72", "Se -2.24 -1.29 -3.04", "In -1.93 3.47 1.45", "In 2.04 -3.40 1.44"]}], "lowest_neutral_shapes_of_the_search": [{"method": "r²SCAN+rVV10, roughly, in the small cell", "above_the_lowest_eV": 0.0, "net_spin_μB": 1, "structure": "One Cu lies 0.25 Å from the sheet's middle plane, in line with a site of Se along the normal, with 1 Se at 2.47 Å and 6 In at 2.59, 2.68 (×2), 2.72 and 2.83 (×2) Å."}, {"method": "r²SCAN+rVV10, roughly, in the small cell", "above_the_lowest_eV": 0.04, "net_spin_μB": 1, "structure": "One Cu lies 0.23 Å from the sheet's middle plane, in line with a site of Se along the normal, with 1 Se at 2.49 Å and 6 In at 2.69 (×3), 2.71 (×2) and 2.76 Å."}, {"method": "r²SCAN+rVV10, roughly, in the small cell", "above_the_lowest_eV": 0.19, "net_spin_μB": 1, "structure": "One Cu lies in the sheet's middle plane, in a hollow, with 2 Se at 2.50 and 2.53 Å and 4 In at 2.65 (×3) and 2.70 Å."}, {"method": "r²SCAN+rVV10, roughly, in the small cell", "above_the_lowest_eV": 0.22, "net_spin_μB": 1, "structure": "One Cu lies in the sheet's middle plane, in a hollow, with 6 In at 2.71 Å."}], "the_same_neutral_atoms_as_another_defect": {"lower_by_eV": {"HSE06": 0.3, "r²SCAN+rVV10": 0.29}, "method": "HSE06", "net_spin_μB": 1, "structure": "One In lies 1.89 Å beyond the sheet's outer plane of atoms, in line with a site of In along the normal, with 3 Se at 3.08 Å and 1 Cu at 3.11 Å. One Cu lies on a site of In, with 3 Se at 2.44 Å and 2 In at 2.63 and 3.11 Å."}, "run_times": ["r²SCAN+rVV10 single point in our DFT code (36 atoms): 12 s on 4 vCPUs (AMD EPYC).", "r²SCAN+rVV10 rough relaxations of the search, up to eight in turn, in our DFT code, 17 runs (37 atoms): 113 to 1,416 s each on 4 vCPUs (AMD EPYC, Intel Xeon).", "relaxations with a learned potential, and not DFT (37 atoms): 9 s on one shared H100.", "relaxations with the learned potential PET-MAD, and not DFT (37 atoms): 107 s on 16 vCPUs (AMD EPYC).", "r²SCAN+rVV10 single point in our DFT code, 5 runs (144 to 145 atoms): 79 to 343 s each on 16 vCPUs (AMD EPYC, Intel Xeon).", "r²SCAN+rVV10 relaxation in our DFT code, 12 runs (145 atoms): 173 to 1,026 s each on 16 vCPUs (AMD EPYC, AMD EPYC 9755, Intel Xeon).", "r²SCAN+rVV10 relaxation in our DFT code, in which at least one calculation stopped for want of memory (145 atoms): 353 s on 16 vCPUs (Intel Xeon).", "r²SCAN+rVV10 relaxation in our DFT code (145 atoms): 19 s on one H100.", "HSE06 single point in our DFT code (144 atoms): 15 s on one H200.", "HSE06 relaxation in our DFT code, 8 runs (145 atoms): 16 to 46 s each on one H100.", "r²SCAN+rVV10 search for a lower electronic state in our DFT code, 5 runs (145 atoms): 346 to 702 s each on 16 vCPUs (AMD EPYC, Intel Xeon).", "HSE06 search for a lower electronic state in our DFT code, 4 runs (145 atoms): 53 to 69 s each on one H100.", "screened hybrid single point in our DFT code (144 atoms): 53 s on one H200.", "screened hybrid single point with a search for a lower electronic state in our DFT code, 3 runs (145 atoms): 85 to 177 s each on one H100.", "rev-vdW-DF2 single point in our DFT code (144 atoms): 48 s on 16 vCPUs (AMD EPYC).", "rev-vdW-DF2 relaxation with a search for a lower electronic state in our DFT code, 3 runs (145 atoms): 100 to 1,240 s each on 16 vCPUs (AMD EPYC, Intel Xeon).", "r²SCAN+rVV10 spin–orbit single point in our DFT code (144 atoms): 18 s on one H200.", "r²SCAN+rVV10 spin–orbit single point with a search for a lower electronic state in our DFT code, 3 runs (145 atoms): 31 to 54 s each on one H100."]}